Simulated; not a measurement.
{"formula": "CuInTiS4", "space_group": "Imma", "property": "Bader charges", "method": {"name": "r²SCAN, with Bader's analysis of the density", "program": "our DFT code", "known_error": "In our tests on over 100 crystals, our DFT code's and VASP's mean charges of an element differed by 0.01 e in the median, and by about 0.3 e at most, in perchlorates, where our DFT code's match a calculation with all the electrons."}, "notes": ["Sites are numbered by element in the order of the structure's list, and are given only where an element's atoms differ by 0.05 e or more.", "A Bader charge is not an oxidation state: in a salt it's usually smaller, and in an alloy it also counts how the atoms share the space.", "Our own script averages the atoms' charges, and gives any maximum of the density on a bond between two like atoms of a non-metal or metalloid to those atoms.", "Electrons between the atoms, as in an electride, count as an atom's unless the density has a maximum there.", "The remaining notes are on the crystal's structure and ground state.", "r²SCAN puts Cu's and Ag's filled d levels too high, so such a compound's gap is typically 0.6 to 1.1 eV too narrow, and can close."], "values": {"mean_charges_e": {"Cu": 0.63, "In": 1.44, "Ti": 1.87, "S": -0.99}, "charges_of_unlike_sites_e": {"S1": -1.02, "S2": -0.96}, "mean_basin_volumes_Å3": {"Cu": 14.2, "In": 14.6, "Ti": 9.1, "S": 24.5}}, "structure": {"cell": {"a": 7.103, "b": 7.314, "c": 10.467}, "sites": [["Cu", "4e", 0, 0.25, 0.6247], ["In", "4a", 0, 0, 0], ["Ti", "4c", 0.25, 0.25, 0.25], ["S", "8h", 0, 0.0166, 0.2562], ["S", "8i", 0.2483, 0.25, 0.4859]], "relaxed_in": "r²SCAN", "starting_structure": "a calculated one from the Alexandria database"}, "ground_state": {"method": "r²SCAN", "program": "our DFT code", "energy_above_hull_meV_per_atom": 25, "magnetic_order": "none"}, "run_times": {"this_property": ["Our DFT code, r²SCAN single point with Bader charges (14 atoms, 7×7×7 k-mesh): 13 s on 16 vCPUs (AMD EPYC)."]}}